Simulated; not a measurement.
{"formula": "LaAg6Al2", "space_group": "P4/mmm", "property": "Bader charges", "method": {"name": "r²SCAN, with Bader's analysis of the density", "program": "our DFT code", "known_error": "In our tests on over 100 crystals, our DFT code's and VASP's mean charges of an element differed by 0.01 e in the median, and by about 0.3 e at most, in perchlorates, where our DFT code's match a calculation with all the electrons."}, "notes": ["Sites are numbered by element in the order of the structure's list, and are given only where an element's atoms differ by 0.05 e or more.", "A Bader charge is not an oxidation state: in a salt it's usually smaller, and in an alloy it also counts how the atoms share the space.", "Our own script averages the atoms' charges, and gives any maximum of the density on a bond between two like atoms of a non-metal or metalloid to those atoms.", "Electrons between the atoms, as in an electride, count as an atom's unless the density has a maximum there."], "structure": {"cell": {"a": 4.516, "c": 8.694}, "sites": [["La", "1a", 0, 0, 0], ["Ag", "1b", 0, 0, 0.5], ["Ag", "1d", 0.5, 0.5, 0.5], ["Ag", "4i", 0, 0.5, 0.2998], ["Al", "2h", 0.5, 0.5, 0.1485]], "relaxed_in": "r²SCAN", "starting_structure": "a calculated one from the Alexandria database"}, "values": {"mean_charges_e": {"La": 1.52, "Ag": -0.47, "Al": 0.64}, "charges_of_unlike_sites_e": {"Ag1": -0.03, "Ag2": -0.09, "Ag3": -0.67}, "mean_basin_volumes_Å3": {"La": 23.7, "Ag": 20.5, "Al": 15.1}}, "ground_state": {"method": "r²SCAN", "program": "our DFT code", "energy_above_hull_meV_per_atom": 39, "magnetic_order": "none"}, "run_times": {"this_property": ["Our DFT code, r²SCAN single point with Bader charges (9 atoms, 486 k-points): 28 s on 4 vCPUs (AMD EPYC)."]}}